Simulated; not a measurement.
{"film": "amorphous In–Zn oxide (In:Zn = 1:1)", "defect": "an oxygen vacancy", "method": "Plane-wave PAW DFT in VASP 6.6.1, with the potentials In_d, Ga_d_GW, Zn, O and H, at 450 eV, in a periodic amorphous cell of about 72 metal atoms, made self-consistent at the one k-point (¼, ¼, ¼). Each run begins with a rough one in PBEsol, which in a charged cell gives a BRMIX warning, as it starts from neutral atoms. Every run is a single point at a structure that r²SCAN relaxed in our DFT code, in a cell that a learned potential had quenched. A defect's structure is a minimum from a search about one site. It needn't be the lowest there, nor its charge the stable one. The cell has one defect for about 100 O, and a uniform background cancels any charge. Its O are matched to the perfect film's by the least movement, which also names any vacant site, and a distance from the defect is from the nearest of that site and its H. r²SCAN and LAK are meta-GGAs, and HSE06 is a screened hybrid. A shift is a core electron's binding energy, as XPS sees it, less its element's mean in the perfect cell. An initial-state shift has no hole, and is that of the depth of r²SCAN's 1s level, for the metals too. A shift with the hole comes from the cost in total energy of taking an electron from one atom's O 1s, In 3d, Ga 2p or Zn 2p shell and out of the cell, while the valence electrons relax, without spin, and the atoms and the other core electrons are held. That cost less the 1s level's depth is set against its mean over eight O, or two atoms of that metal, drawn at random from the perfect cell, and the difference is added to the initial-state shift. A defect's cell is aligned with the perfect one on the levels of the half of the atoms that lie furthest from the defect. The atoms described are any hydroxyl's O, the nearest metal to any H on metal and, where electrons are trapped, the nearby metal or pair of metals whose spheres gain most s electrons in r²SCAN. Beside an H, those must also match the metals that hold the electrons in our DFT code. If that leaves no O or no metal, the most changed one is added, which is that within 4 Å whose 1s level the defect moves most, up or down. In, Ga and Zn count as bonded to O within 2.65, 2.35 and 2.5 Å, and to H within 2.45, 2.2 and 2.25, and H to O within 1.3.", "film's_making": "The film is modelled by 7 cubic, periodic and stoichiometric cells of 162 atoms, with no surface and no hydrogen of their own. A learned potential cooled each from a melt, at 10 K/ps from 1,900 to 700 K, at no pressure. 5 more of this film's cells were dropped for beginning to crystallise. r²SCAN relaxed the cells to zero pressure, though a cube keeps a shear stress of about 1 GPa, and aged them: it put a vacancy (neutral, and +2) or a proton at each O, or a hydride beside each metal atom, relaxed, undid that and relaxed again, and kept any form that was over 0.04 eV lower with no O–O or metal–metal bond. A wider search can still find lower ones. A sputtered or ALD film isn't made so, and its structure may differ.", "known_errors": "An initial-state shift can have the wrong sign beside a defect: in our first 450 or so defects, r²SCAN's hole added 0.4 to 1.0 eV at a hydroxyl, and took 0.3 to 1.0 eV from a metal with trapped electrons, 0.2 ± 0.1 from a hydride's metal and 0.1 ± 0.2 from an O beside a vacancy. Beside a charged defect that was alone, with no free carriers, the shifts would be roughly 0.2 eV higher for each positive charge and lower for each negative one, which can be 100% of them, and that isn't added. The few drawn atoms leave the zero of the shifts with a hole unsure by about 0.04 eV, or 8% of a shift of 0.5 eV. In five defects' cells, a cutoff of 600 eV or four k-points moved r²SCAN's shifts by at most 0.01 eV, or 2% of their mean size. Between gases, such shifts were within about 5% of those of PySCF with all electrons, though each metal had only two or three gases. No larger cell was tried, and no second code has repeated a film.", "lab_check": "Against hydroxyls' measured O 1s shifts in eight crystalline hydroxides and oxyhydroxides, r²SCAN's were 14% (0.16 eV) off on average, mostly too small, which passes our bar of 25%. LAK's and HSE06's were 12% off. In amorphous InGaZnO₄, ZnGa₂O₄ and ZnAl₂O₄, seven separations of O 1s from a metal's line, less the same in that metal's own oxide, were 92% (0.23 eV) off in r²SCAN, which misses that bar, though the sources themselves scatter by 0.1 to 0.3 eV. The shifts of metal–metal bonds in GaSe and InSe had the right sign and were 33% too small, but are too few for a test. No shift at a vacancy or a hydride was checked.", "series": "XPS shifts: oxygen vacancies in amorphous In–Zn oxide (In:Zn = 1:1)", "cell": {"name": "cell 5, site 97", "atoms_with_no_defect": "In36 Zn36 O90", "side_Å": 12.79, "film's_density_g/cm³": 6.32}, "charge": "+2", "metals_about_the_vacant_site_in_the_perfect_film": "In2Zn2", "atoms_within_4_Å_of_the_defect_or_described_below,_by_their_numbers_in_this_cell,_xyz_in_Å": "the vacant site: 0.00 0.00 0.00; Zn 47: -1.20 0.19 -1.70; In 11: -0.57 1.62 1.60; O 127: -1.94 1.32 -0.09; Zn 44: 1.38 1.60 -1.40; O 130: 1.15 2.28 0.38; O 121: -2.12 -1.87 -0.01; O 148: 2.33 -0.03 -1.73; O 122: 2.63 -0.33 1.23; O 81: 1.22 -2.65 -0.68; O 88: -0.56 -1.45 -2.60; In 18: 1.63 -2.11 1.43; O 133: -0.25 1.72 -2.51; O 134: -1.56 0.09 2.66; O 84: 0.95 1.41 3.13; In 21: -0.80 -3.20 -1.35; In 23: -2.09 -2.03 2.16; In 19: -3.67 -0.20 -0.11; In 0: 2.67 1.72 1.86; In 28: 1.63 -1.83 -2.79; O 160: -0.05 -3.18 1.94; O 140: -3.11 -0.13 -2.27", "about_this_form": ["The film doesn't go back once this defect is undone, so its changes include a lasting rearrangement."], "atoms": [{"line": "O 1s of atom 127", "is": "the most changed O within 4 Å", "neighbours_(and_how_many_O_each_metal_has)": "Zn at 2.10 Å (4 O), In at 2.19 Å (5 O), Zn at 2.21 Å (5 O), In at 2.30 Å (6 O)", "from_the_defect_Å": 2.35, "in_the_perfect_film": "Zn at 1.92 Å (4 O), In at 2.10 Å (5 O), In at 2.11 Å (6 O)", "moved_from_there_Å": 0.93, "initial-state_shift_in_r²SCAN_eV": 0.53, "of_which_the_change_from_the_perfect_film_eV": 0.88, "shift_with_the_hole_eV": {"r²SCAN": 0.19, "LAK": 0.23, "HSE06": 0.22}}, {"line": "Zn 2p of atom 47", "is": "the most changed metal within 4 Å", "neighbours": "O at 1.97, 1.98, 2.02 and 2.10 Å; nearest metal Zn at 2.95 Å", "from_the_defect_Å": 2.08, "in_the_perfect_film": "O at 1.96, 1.98, 2.00 and 2.08 Å; nearest metal Zn at 2.71 Å", "moved_from_there_Å": 0.21, "initial-state_shift_in_r²SCAN_eV": 0.57, "of_which_the_change_from_the_perfect_film_eV": 0.55, "shift_with_the_hole_eV": {"r²SCAN": 0.49, "LAK": 0.54, "HSE06": 0.52}}], "other_atoms_within_4_Å": {"columns": "the atom (and its neighbours), its distance from the defect in Å, its initial-state shift in r²SCAN, and the change in that from the perfect film, in eV", "rows": ["In 11 (5 O, was 6 O) 2.34 0.42 0.49", "Zn 44 (4 O, was 5 O) 2.54 0.36 0.20", "O 130 (In3Zn) 2.58 0.61 0.43", "O 121 (In4) 2.83 0.09 0.27", "O 148 (In3Zn) 2.90 0.13 0.15", "O 122 (In3Zn) 2.93 0.18 -0.06", "O 81 (In3Zn) 3.00 0.23 -0.11", "O 88 (In3Zn) 3.03 0.29 0.21", "In 18 (5 O, was 4 O) 3.03 0.53 0.13", "O 133 (InZn2, was In2Zn2) 3.05 0.53 0.31", "O 134 (In3Zn, was In4) 3.08 0.03 -0.29", "O 84 (In4) 3.56 -0.21 -0.30", "In 21 (6 O) 3.56 0.16 0.27", "In 23 (6 O) 3.62 -0.28 -0.26", "In 19 (6 O) 3.67 0.28 -0.22", "In 0 (6 O) 3.68 -0.11 -0.08", "In 28 (6 O) 3.71 0.34 0.11", "O 160 (In4) 3.73 0.34 -0.16", "O 140 (In3Zn) 3.85 0.39 0.24"]}, "initial-state_shifts_in_r²SCAN_of_the_cell's_89_O": {"mean_change_from_the_perfect_film_of_the_12_within_4_Å_eV": 0.13, "greatest_eV": {"here": 0.71, "at_the_same_sites_in_the_perfect_film": 0.54}, "number_over_+0.8_eV": {"here": 0, "at_the_same_sites_in_the_perfect_film": 0}}, "rough_addition_to_the_shifts_beside_the_defect_if_it_were_alone,_with_no_background_or_free_carriers,_as_a_point_charge_in_the_film's_calculated_static_permittivity_eV": 0.36, "mean_seconds_for_one_hole_on_16_vCPUs,_with_the_last_two_starting_from_r²SCAN's_orbitals": {"the start in PBEsol": 215, "r²SCAN": 550, "LAK": 457, "HSE06": 2298}, "run_times": ["r²SCAN ground state, with core levels and field gradients, in VASP, 2 runs (161 to 162 atoms): 611 to 1,143 s each on 16 vCPUs (AMD EPYC, Intel Xeon).", "single points with a core hole in r²SCAN, then LAK, then HSE06, in VASP, 2 runs (161 atoms): 3,039 to 4,005 s each on 16 vCPUs (AMD EPYC).", "LAK ground state, with core levels and field gradients, in VASP (161 atoms): 1,307 s on 16 vCPUs (Intel Xeon).", "HSE06 ground state, with core levels and field gradients, in VASP (161 atoms): 2,106 s on 16 vCPUs (Intel Xeon)."]}